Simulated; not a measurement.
{"series": "A molecule breaks one of a surface atom's bonds (the etchant: HF; the proton's relay: H₂O; the surface: Si(100)-(2×1), with one H on each dimer atom; the site: 1; the atom's end groups: F; the atom's bonds to the solid: 3; the atom's replaced neighbours: 2 Ge; the kind of bond: one to the solid)", "what_changes": "the bond", "about": "These values are gathered from the members' own records, and the series may have further members that aren't given here. A pair of members is compared in the methods that have both. The methods disagree on it if two put it in opposite orders, each by more than any stated margin, and it's otherwise too close to tell if one is within that margin. Signs are counted likewise. A percentage is null where the mean size is within the margin. Agreement between methods doesn't show that they're right.", "quantities": [{"quantity": "the adsorption energy, in eV", "methods_and_checks": ["Plane-wave PAW DFT on slabs in the DFT code, with no zero-point terms. A learned potential proposed the structures, r²SCAN+rVV10 converged them, and any other method is a single point on those. Where 17 saddles from the same search were set against experiments, mostly for small molecules on silicon and metals, r²SCAN+rVV10's energy from the gas was off by 0.38 eV on average (70% of their mean size), and too low in 16. Against seven measured activation energies of eliminations from silanes, halodisilanes and germanes in the gas, r²SCAN+rVV10 with zero-point terms was off by 0.18 eV on average (8%), and missed our mark on the changes between like reactions (0.28 eV off, or about 100% of their mean size). On those molecules ωB97M-V (7%) and CCSD(T) (5%) met our marks. The highest step of one atom's removal didn't predict the measured activation energies of eight whole etches of Si and SiO₂, and missed our mark. Three of those, all by halogens or their atoms, had a stage for which no path to a stable product was found, and the other five were off by 0.8 eV on average (about 80%). RPBE has no dispersion term, so can put a state that dispersion binds, as it does a large adsorbed molecule, far too high. The methods' agreement is therefore also counted without it."], "members": [{"member": "to *Ge (a back bond)", "note": "Its own record lists a doubt. Its path starts with one bond already parted, for which no saddle was located.", "r²SCAN+rVV10": -0.9, "HSE06-D3(BJ)": -0.78, "rev-vdW-DF2": -0.78, "RPBE": -0.04, "ωB97M-V": -0.85}, {"member": "to *SiH (a dimer bond)", "note": "Its own record lists a doubt.", "r²SCAN+rVV10": -0.83, "HSE06-D3(BJ)": -0.73, "rev-vdW-DF2": -0.74, "RPBE": -0.3}]}, {"quantity": "the reaction energy, in eV", "methods_and_checks": ["Plane-wave PAW DFT on slabs in the DFT code, with no zero-point terms. A learned potential proposed the structures, r²SCAN+rVV10 converged them, and any other method is a single point on those. Where 17 saddles from the same search were set against experiments, mostly for small molecules on silicon and metals, r²SCAN+rVV10's energy from the gas was off by 0.38 eV on average (70% of their mean size), and too low in 16. Against seven measured activation energies of eliminations from silanes, halodisilanes and germanes in the gas, r²SCAN+rVV10 with zero-point terms was off by 0.18 eV on average (8%), and missed our mark on the changes between like reactions (0.28 eV off, or about 100% of their mean size). On those molecules ωB97M-V (7%) and CCSD(T) (5%) met our marks. The highest step of one atom's removal didn't predict the measured activation energies of eight whole etches of Si and SiO₂, and missed our mark. Three of those, all by halogens or their atoms, had a stage for which no path to a stable product was found, and the other five were off by 0.8 eV on average (about 80%). RPBE has no dispersion term, so can put a state that dispersion binds, as it does a large adsorbed molecule, far too high. The methods' agreement is therefore also counted without it."], "members": [{"member": "to *Ge (a back bond)", "note": "Its own record lists a doubt.", "r²SCAN+rVV10": -0.76, "HSE06-D3(BJ)": -0.53, "rev-vdW-DF2": -0.63, "RPBE": -0.24, "ωB97M-V": -0.73}, {"member": "to *SiH (a dimer bond)", "note": "Its own record lists a doubt.", "r²SCAN+rVV10": -1.59, "HSE06-D3(BJ)": -1.38, "rev-vdW-DF2": -1.43, "RPBE": -0.97, "ωB97M-V": -1.65}], "agreement": {"margin": 0.03, "all methods but RPBE": {"on_each_member's_sign": {"agree": 2, "disagree": 0}, "on_each_pair's_order": {"agree": 1, "disagree": 0}}, "all methods": {"on_each_member's_sign": {"agree": 2, "disagree": 0}, "on_each_pair's_order": {"agree": 1, "disagree": 0}}, "HSE06-D3(BJ) against r²SCAN+rVV10": {"on_each_member's_sign": {"agree": 2, "disagree": 0}, "on_each_pair's_order": {"agree": 1, "disagree": 0}, "mean_difference": 0.22, "mean_absolute_difference_as_percent_of_the_mean_size": 18.7, "mean_absolute_difference_in_changes_between_members_as_percent_of_their_mean_size": 2.4}, "rev-vdW-DF2 against r²SCAN+rVV10": {"on_each_member's_sign": {"agree": 2, "disagree": 0}, "on_each_pair's_order": {"agree": 1, "disagree": 0}, "mean_difference": 0.145, "mean_absolute_difference_as_percent_of_the_mean_size": 12.3, "mean_absolute_difference_in_changes_between_members_as_percent_of_their_mean_size": 3.6}, "ωB97M-V against r²SCAN+rVV10": {"on_each_member's_sign": {"agree": 2, "disagree": 0}, "on_each_pair's_order": {"agree": 1, "disagree": 0}, "mean_difference": -0.015, "mean_absolute_difference_as_percent_of_the_mean_size": 3.8, "mean_absolute_difference_in_changes_between_members_as_percent_of_their_mean_size": 10.8}, "RPBE against r²SCAN+rVV10": {"on_each_member's_sign": {"agree": 2, "disagree": 0}, "on_each_pair's_order": {"agree": 1, "disagree": 0}, "mean_difference": 0.57, "mean_absolute_difference_as_percent_of_the_mean_size": 48.5, "mean_absolute_difference_in_changes_between_members_as_percent_of_their_mean_size": 12.0}}}]}